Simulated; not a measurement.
{"formula": "SmCo2In", "space_group": "Pmma", "property": "shifts of the vibrations at Γ with pressure", "method": {"name": "harmonic modes at Γ, from force constants by displacements in r²SCAN, in cells with 2% less and more volume, with the shape and atoms relaxed, in the same magnetic order", "program": "Our DFT code, with our own scripts for the modes and their slopes", "known_error": "In our only test on a metal, Sb, the slope was nearly twice the measured one, while in 14 insulators without moments, half of 62 measured slopes, all under 10 cm⁻¹ per GPa, were met within 0.4."}, "notes": ["A Grüneisen parameter is −d ln ν/d ln V, and a slope is that times the frequency over the bulk modulus, both at zero pressure and 0 K.", "A line whose frequency is imaginary or zero is given no shift.", "In our tests, two codes' Grüneisen parameters differed by up to 0.15 for lines above 170 cm⁻¹, and mostly by up to 0.4 for those from 90 to 150, and none under 90 was compared. For a line near 90 cm⁻¹ that pressure softens fast, they were −5.9 and −4.4.", "A negative frequency is an imaginary one.", "The k-points can move a metal's low modes far: in our tests a denser mesh raised one by half in one metal, and made a large imaginary one real in another.", "Wavevectors q are in the reciprocal axes of the conventional cell.", "Our tests of these vibrations against measurement had no crystal with a partly filled 4f shell in the core.", "The remaining notes are on the crystal's structure and ground state.", "Sm is calculated as trivalent, with its 4f electrons held in the core, so their moment and levels are left out. Its PAW file is pslibrary's, regenerated with an added f projector that was set by agreement with VASP.", "r²SCAN puts the magnetic metals Cr, Fe and Co too low in energy beside many of their compounds, so one that has been made can seem unstable, most of all where that element is among its competing phases.", "r²SCAN can give a metal moments that are too large, or that the real one lacks, and can choose the wrong order."], "caution": "Some of these results are doubtful; see the notes after them.", "values": {"highest_mode_slope_cm-1_per_GPa": null, "highest_mode_gruneisen_parameter": null, "least_gruneisen_parameter_of_modes_from_50_cm-1": null, "modes": [{"frequency_cm-1": -61, "symmetry": "B2g", "allowed_in": "Raman", "gruneisen_parameter": null, "slope_cm-1_per_GPa": null, "kinetic_energy_and_motion": "Co 49%, Sm 40%"}, {"frequency_cm-1": 68, "symmetry": "B3g", "allowed_in": "Raman", "gruneisen_parameter": null, "slope_cm-1_per_GPa": null, "kinetic_energy_and_motion": "Sm 78%, In 21%"}, {"frequency_cm-1": 85, "symmetry": "Ag", "allowed_in": "Raman", "gruneisen_parameter": null, "slope_cm-1_per_GPa": null, "kinetic_energy_and_motion": "In 56%, Sm 37%"}, {"frequency_cm-1": 88, "symmetry": "B2u", "allowed_in": "infrared", "gruneisen_parameter": null, "slope_cm-1_per_GPa": null, "kinetic_energy_and_motion": "Co 66%, Sm 31%"}, {"frequency_cm-1": 97, "symmetry": "B3u", "allowed_in": "infrared", "gruneisen_parameter": null, "slope_cm-1_per_GPa": null, "kinetic_energy_and_motion": "Co 66%, In 28%"}, {"frequency_cm-1": 97, "symmetry": "B2g", "allowed_in": "Raman", "gruneisen_parameter": null, "slope_cm-1_per_GPa": null, "kinetic_energy_and_motion": "In 57%, Co 36%"}, {"frequency_cm-1": 112, "symmetry": "B3g", "allowed_in": "Raman", "gruneisen_parameter": null, "slope_cm-1_per_GPa": null, "kinetic_energy_and_motion": "In 77%, Sm 22%"}, {"frequency_cm-1": 117, "symmetry": "B1u", "allowed_in": "infrared", "gruneisen_parameter": null, "slope_cm-1_per_GPa": null, "kinetic_energy_and_motion": "In 53%, Sm 43%"}, {"frequency_cm-1": 125, "symmetry": "B2u", "allowed_in": "infrared", "gruneisen_parameter": null, "slope_cm-1_per_GPa": null, "kinetic_energy_and_motion": "In 66%, Sm 29%"}, {"frequency_cm-1": 138, "symmetry": "Ag", "allowed_in": "Raman", "gruneisen_parameter": null, "slope_cm-1_per_GPa": null, "kinetic_energy_and_motion": "Sm 63%, In 36%"}, {"frequency_cm-1": 143, "symmetry": "B3u", "allowed_in": "infrared", "gruneisen_parameter": null, "slope_cm-1_per_GPa": null, "kinetic_energy_and_motion": "Sm 53%, In 40%"}, {"frequency_cm-1": 159, "symmetry": "B3u", "allowed_in": "infrared", "gruneisen_parameter": null, "slope_cm-1_per_GPa": null, "kinetic_energy_and_motion": "Co 99%"}, {"frequency_cm-1": 166, "symmetry": "B2g", "allowed_in": "Raman", "gruneisen_parameter": null, "slope_cm-1_per_GPa": null, "kinetic_energy_and_motion": "Sm 53%, In 32%, Co 15%"}, {"frequency_cm-1": 172, "symmetry": "B1u", "allowed_in": "infrared", "gruneisen_parameter": null, "slope_cm-1_per_GPa": null, "kinetic_energy_and_motion": "Co 71%"}, {"frequency_cm-1": 186, "symmetry": "B1u", "allowed_in": "infrared", "gruneisen_parameter": null, "slope_cm-1_per_GPa": null, "kinetic_energy_and_motion": "Co 97%"}, {"frequency_cm-1": 187, "symmetry": "Ag", "allowed_in": "Raman", "gruneisen_parameter": null, "slope_cm-1_per_GPa": null, "kinetic_energy_and_motion": "Co 91%"}, {"frequency_cm-1": 195, "symmetry": "B3u", "allowed_in": "infrared", "gruneisen_parameter": null, "slope_cm-1_per_GPa": null, "kinetic_energy_and_motion": "Co 97%"}, {"frequency_cm-1": 200, "symmetry": "Au", "allowed_in": "neither Raman nor infrared", "gruneisen_parameter": null, "slope_cm-1_per_GPa": null, "kinetic_energy_and_motion": "Co 100%"}, {"frequency_cm-1": 208, "symmetry": "B3g", "allowed_in": "Raman", "gruneisen_parameter": null, "slope_cm-1_per_GPa": null, "kinetic_energy_and_motion": "Co 98%"}, {"frequency_cm-1": 245, "symmetry": "B1u", "allowed_in": "infrared", "gruneisen_parameter": null, "slope_cm-1_per_GPa": null, "kinetic_energy_and_motion": "Co 98%"}, {"frequency_cm-1": 251, "symmetry": "B2u", "allowed_in": "infrared", "gruneisen_parameter": null, "slope_cm-1_per_GPa": null, "kinetic_energy_and_motion": "Co 99%"}], "bulk_modulus_GPa": 89, "percent_change_of_axes_for_1_percent_of_volume": {"a": 0.4, "b": 0.18, "c": 0.42}}, "structure": {"cell": {"a": 5.05, "b": 4.01, "c": 7.398}, "sites": [["Sm", "2e", 0.25, 0, 0.2942], ["Co", "2b", 0, 0.5, 0], ["Co", "2e", 0.25, 0, 0.9221], ["In", "2f", 0.25, 0.5, 0.656]], "relaxed_in": "r²SCAN", "starting_structure": "a calculated one from the Materials Project"}, "ground_state": {"method": "r²SCAN", "program": "our DFT code", "energy_above_hull_meV_per_atom": 43, "magnetic_order_without_4f_moments": "antiferromagnetic", "kind_of_order_is_decided_in_this_method": false}, "notes_on_the_results": {"notes": ["If it's really a metal, free electrons largely hide the infrared lines.", "An imaginary frequency means that in r²SCAN the crystal would distort along that vibration. Moving the atoms along the vibration at 61i cm⁻¹ would lower the space group to P2/m.", "No shift counts as a value, since the structure is unstable as calculated.", "Its harmonic spectrum, by frozen waves, has a mode of 89i cm⁻¹ at q = (0, 1/2, 1/2), so the crystal may distort at 0 K, and all of this is for the undistorted structure. r²SCAN can invent an imaginary mode in a magnetic metal: in our test it gave a stable ferromagnet (hcp Co) a large one, in two programs.", "The remaining notes are on the crystal's structure and ground state.", "The magnetic order is undecided, since the lowest states are too close to rank with confidence."]}, "run_times": {"this_property": ["Our DFT code, r²SCAN relaxation in a fixed cell, 8 runs (16 atoms, 324 k-points, spin-polarised): from 48 s (3 steps) to 81 s (4 steps) on 16 vCPUs (AMD EPYC), summing to 7.8 min.", "Our DFT code, r²SCAN finite-difference Γ-point phonons with their ground state, 3 runs (16 atoms, 324 k-points, spin-polarised): 62 to 84 min each on 16 vCPUs (Intel Xeon), summing to 3.5 h.", "Together these used 58 vCPU-hours."]}}